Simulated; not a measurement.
{"formula": "EuCo2Ga3", "space_group": "Cmcm", "property": "magnetic moments under pressure", "method": {"name": "r²SCAN, from cells of slightly less and more volume with the shape and atoms relaxed, at 0 K", "program": "dft", "known_error": "In our tests of r²SCAN on three strongly magnetic metals, the net moment's fall with pressure was within 12% of the measured one in two of them, but three times too small in YFe₂, and in 29 crystals whose d ln m/d ln V was 1 or more, another meta-GGA found no magnetic order in half, and typically differed by a factor of two in the rest."}, "notes": ["The remaining notes are on the crystal's structure and ground state.", "r²SCAN puts Eu's filled 4f levels too high, which narrows the gap of a compound of divalent Eu or closes it, and its volume can be 5% too small. r²SCAN puts the magnetic metals Cr, Fe and Co too low in energy beside many of their compounds, so one that has been made can seem unstable, most of all where that element is among its competing phases.", "r²SCAN can give a metal moments that are too large, or that the real one lacks, and can choose the wrong order."], "structure": {"cell": {"a": 10.044, "b": 8.05, "c": 4.954}, "sites": [["Eu", "4c", 0, 0.1606, 0.25], ["Co", "8e", 0.2913, 0, 0], ["Ga", "4c", 0, 0.5614, 0.25], ["Ga", "8g", 0.1934, 0.7739, 0.25]], "relaxed_in": "r²SCAN", "starting_structure": "a measured one from the Crystallography Open Database"}, "values": {"log_moment_slope_with_log_volume": 0.43, "hydrostatic_bulk_modulus_GPa": 92.4}, "ground_state": {"method": "r²SCAN", "program": "dft", "energy_above_hull_meV_per_atom": 3, "magnetic_order": "antiferromagnetic"}, "notes_on_the_results": {"notes": ["With 2% less and more volume (steps of 0.02 in ln V), and the shape and atoms relaxed, in the same magnetic order, the pressure changes by +1.93 and −1.76 GPa, which is a bulk modulus of 92.4 GPa. Each 1% of volume changes a by 0.43%, b by 0.33% and c by 0.24%.", "The integral of the spin density's size, which is 1.74 μB per atom, changes by −0.88% when squeezed and by +0.84% when stretched, so d ln m/d ln V is 0.43."]}, "run_times": {"this_property": ["r²SCAN relaxation in a fixed cell, 8 runs (24 atoms, 240 k-points, spin-polarised): from 52 s (2 steps) to 1.7 min (4 steps) on 16 vCPUs (AMD EPYC), summing to 9.8 min."]}}